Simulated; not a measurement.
{"material": "amorphous Zr₂Al₂O₇", "defect": "P in place of O", "method": "These results are calculated by density functional theory, in the hybrid HSE06 unless a key names another functional. The film is modelled by 6 periodic cells, with no surface, which were chosen from 8 for a low energy and a wide gap. First the learned potential PET-MAD-S 1.6 quenched them from the melt at about 60 K/ps, with springs to keep hot anions from pairing. r²SCAN then aged each by keeping whichever of over 100 local disturbances lowered it, and r²SCAN+rVV10 relaxed it to zero stress. Plain r²SCAN then relaxed its atoms once more. Each site is a random O atom of a cell. The film only relaxes about the defect, and isn't melted or annealed with it, so an impurity that was there during growth may be bonded otherwise. Our plane-wave PAW DFT code relaxed each charge at fixed volume and spin, first in r²SCAN (500 eV) from distorted starts and from the neighbouring charges' structures, and then in HSE06 (450 eV) from the best of those, at Γ. Spin–orbit coupling and zero-point motion are left out. Charged cells have Kumagai and Oba's correction, and vertical levels that of Gake et al., both in our own code, with the film's dielectric constants from perturbation theory in r²SCAN, at Γ in one to three of its cells.", "known_error": "In our tests, mostly on vacancies, H and main-group guests in oxides and nitrides, a site's thermodynamic level in HSE06 moved by 0.05 eV in VASP at the same structures (root mean square), by 0.2 in a cell four times as large, and by 0.2 with 60% more starts, which moved a mean of six sites by 0.1. Most hardly moved, and a few by 1 eV or more. Those starts moved HSE06's vertical levels by 0.4 eV, and formation energies in both HSE06 and r²SCAN by 0.2, apart from two sites in Si₃N₄. Where we compared them, HSE06's gaps of such cells lay from about 1.5 eV under measured ones (SiO₂ and AlN) to about 1 over (Nb₂O₅), so whether a level near an edge is in a real film's gap isn't settled.", "check_against_measurements": "In HSE06, eleven vertical levels in amorphous oxides were 0.9 eV from measured absorption, photoemission and detrapping energies (root mean square), which misses our bar of 0.6, though an absorption also has the attraction that these leave out. The error in a change was 1.2 eV, against 2.1 for predicting none. HSE06's thermodynamic levels in two silicate glasses failed against redox potentials in melts: under 80% of pairs were in order, and changes were worse than predicting none. A melt compensates each charge and these cells don't, and the errors follow the defect's charge, by about 1 eV for each unit.", "definitions": "A level is the Fermi level at which two relaxed charges are equal in energy, whatever barrier lies between them. A vertical level keeps the atoms of its first charge, and has no attraction between electron and hole. Each method's edges are its own highest filled and lowest empty levels of the same cell with nothing added. They can be tail states, and they and the film's own traps can lie on the miscoordinated atoms that a fast quench leaves. U is the level at which a charge gains an electron less that at which it loses one. It is given only at sites where every carrier is on or beside the defect, so its mean needn't be the difference of the mean levels. A carrier counts as spread if under about half of it lies in a sphere of 15 atoms' volume. So small a cell can't hold a shallow, hydrogen-like state. A state with no unpaired electron is spin-restricted. Each method has its own state of each charge, which is the lowest that it found, except that one with a spread carrier has to be 0.7 eV lower to count, and one with a carrier trapped elsewhere 0.5 eV. Charges that weren't tried can be lower, as the film itself can trap further carriers. A bond is any contact within 0.45 Å of the covalent radii's sum that no third atom bridges at over 80°. Formation energies have the Fermi level at the method's own valence edge, and exchange atoms with black P and O₂ molecules. They leave out what the glass itself gained, where undoing the defect shows a gain. An atom's spin or share is that in its Voronoi cell.", "charges_tried": ["+1", "0", "−1"], "site": "6 of 6", "place_angstrom": [5.72, 9.39, 7.47], "bonds_of_the_O_that_was_there_in_r2scan": "Al at 1.79, Zr at 2.01, Zr at 2.15 Å", "the_host_cells_atoms_by_number_of_bonds_in_r2scan": {"Al": {"4": 12, "5": 7, "6": 1}, "O": {"2": 2, "3": 62, "4": 5, "5": 1}, "Zr": {"5": 2, "6": 11, "7": 6, "8": 1}}, "structure_before_relaxing_made_from_the_r2scan_host": {"lattice_angstrom": [[11.048, -0.117, -0.36], [-0.117, 11.041, 0.111], [-0.36, 0.111, 11.042]], "positions_angstrom": {"Al1": [9.02, 8.22, 4.74], "Al2": [2.65, 10.62, 2.35], "Al3": [5.67, 11.03, 6.75], "Al4": [3.94, 6.44, 6.28], "Al5": [9.62, 8.71, 8.34], "Al6": [8.91, 4.61, 0.63], "Al7": [7.13, 10.67, 3.68], "Al8": [0.46, 10.47, 6.82], "Al9": [2.37, 8.99, 0.42], "Al10": [9.7, 0.18, 9.19], "Al11": [9.42, 9.19, 0.56], "Al12": [5.94, 4.72, 7.82], "Al13": [8.61, 5.56, 3.72], "Al14": [2.95, 0.6, 6.79], "Al15": [5.96, 3.73, -0.02], "Al16": [3.17, 3.67, 6.39], "Al17": [4.29, 1.49, 4.34], "Al18": [1.43, 1.29, 10.84], "Al19": [8.94, 4.15, 6.28], "Al20": [6.25, 3.6, 3.49], "O21": [9.26, 1.82, 7.86], "O22": [4.35, 4.64, -0.03], "O23": [7.74, 8.59, 0.64], "O24": [0.22, 1.42, 3.34], "O25": [2.82, 5.28, 5.41], "O26": [0.23, 1.05, 9.61], "O27": [1.49, 5.88, 9.6], "O28": [1.78, 10.68, 0.77], "O29": [10.72, 8.59, 4.51], "O30": [8.55, 9.6, 3.78], "O31": [1.68, 7.55, 1.0], "O32": [3.62, 2.22, 7.44], "O33": [5.72, 3.59, 1.79], "O34": [7.41, 3.96, 7.15], "O35": [0.45, 3.9, 3.93], "O36": [10.13, 4.37, 7.55], "O37": [9.65, 5.37, 5.15], "O38": [1.59, 2.4, 1.07], "O39": [5.91, 9.32, 3.54], "O40": [2.02, 10.0, 6.14], "O41": [4.87, 10.57, 10.47], "O42": [3.09, 2.7, 4.82], "O43": [5.23, 8.0, 10.44], "O44": [5.68, 3.58, 9.15], "O45": [5.26, 7.21, 1.98], "O46": [4.41, 4.82, 7.06], "O47": [6.75, -0.06, 1.81], "O48": [1.39, 3.78, 6.79], "O49": [5.86, 2.08, 4.12], "O50": [8.96, 2.95, 1.48], "O51": [6.36, 1.15, 7.88], "O52": [6.65, 2.02, -0.24], "O53": [7.15, 5.06, 0.29], "O54": [8.7, 8.13, 6.46], "O55": [7.9, 3.97, 3.88], "O56": [1.0, 6.65, 3.8], "O57": [8.74, 3.92, 9.99], "O58": [5.43, 5.19, 3.74], "O59": [5.74, 6.82, 6.0], "O60": [4.36, 0.34, 5.65], "O61": [9.51, 10.76, 1.37], "O62": [3.49, 7.51, 7.73], "O63": [1.48, 9.86, 3.4], "O64": [1.16, 7.09, 6.46], "O65": [2.97, 2.02, 10.27], "O66": [9.52, 2.61, 5.52], "O67": [2.39, 8.85, 9.79], "O68": [6.97, 10.97, 5.52], "O69": [7.81, 7.06, 4.05], "O70": [10.34, 8.38, 1.8], "O71": [2.74, 4.47, 2.14], "O72": [0.64, 3.54, 9.71], "O73": [1.23, 1.02, 7.15], "O74": [7.97, 8.18, 8.98], "O75": [3.69, 7.66, 4.8], "O76": [0.21, 9.27, 8.04], "O77": [6.46, 6.23, 8.55], "O78": [0.48, 5.0, 0.7], "O79": [8.52, 1.05, 3.35], "O80": [10.39, -0.08, 5.23], "O81": [10.4, 7.07, 8.55], "O82": [3.71, 9.41, 1.6], "O83": [3.69, 10.89, 8.27], "O84": [8.41, 0.96, 10.11], "O85": [9.07, 6.34, 10.84], "O86": [3.33, 1.05, 2.92], "O87": [9.8, 9.58, 10.03], "O88": [9.45, 5.4, 2.22], "O89": [9.04, 10.43, 7.76], "Zr90": [1.86, 2.72, 3.06], "Zr91": [5.63, 7.43, 3.99], "Zr92": [5.73, 9.27, 1.1], "Zr93": [1.75, 8.39, 4.85], "Zr94": [8.14, 1.14, 1.0], "Zr95": [4.26, 9.05, 9.01], "Zr96": [6.95, 7.81, 7.28], "Zr97": [9.71, 2.69, 3.41], "Zr98": [2.29, 4.18, 0.01], "Zr99": [0.23, 2.64, 8.04], "Zr100": [0.19, 6.7, 1.95], "Zr101": [4.57, 1.44, 9.24], "Zr102": [10.38, 5.26, 9.42], "Zr103": [4.54, 5.3, 1.92], "Zr104": [7.62, 2.53, 8.98], "Zr105": [0.82, 5.32, 5.46], "Zr106": [10.43, 10.3, 3.2], "Zr107": [8.82, 0.69, 6.12], "Zr108": [1.4, 7.54, 8.45], "Zr109": [7.1, 7.05, 10.41], "P110": [5.72, 9.39, 7.47]}}, "gap_in_hse06_ev": 5.43, "gap_in_r2scan_ev": 4.22, "levels": [{"charges": "+1/0", "above_valence_edge_in_hse06_ev": 3.66, "below_conduction_edge_in_hse06_ev": 1.77, "above_valence_edge_in_r2scan_ev": 2.69}, {"charges": "0/−1", "above_valence_edge_in_hse06_ev": 3.1, "below_conduction_edge_in_hse06_ev": 2.34, "above_valence_edge_in_r2scan_ev": 2.38}, {"charges": "+1/−1", "above_valence_edge_in_hse06_ev": 3.38, "below_conduction_edge_in_hse06_ev": 2.05, "above_valence_edge_in_r2scan_ev": 2.53}], "vertical_levels": [{"from_charge": "0", "to_charge": "+1", "above_valence_edge_in_hse06_ev": 1.48, "below_conduction_edge_in_hse06_ev": 3.95}, {"from_charge": "0", "to_charge": "−1", "above_valence_edge_in_hse06_ev": 4.54, "below_conduction_edge_in_hse06_ev": 0.9}, {"from_charge": "−1", "to_charge": "0", "above_valence_edge_in_hse06_ev": 2.0, "below_conduction_edge_in_hse06_ev": 3.43}], "u_by_charge_in_hse06_ev": {"0": -0.57}, "states_in_hse06": [{"charge": "+1", "unpaired_electrons": 0, "carriers": "on or beside the defect", "lowest_of_the_charges_tried_at_fermi_levels": "below 3.38 eV", "formation_energy_in_r2scan_ev": 4.29, "correction_included_in_hse06_ev": 0.18, "bonds_of_the_added_P": "O at 1.82, Zr at 2.47, Zr at 2.79 Å", "new_bonds_between_anions": ["O59–P110 at 1.82 Å"], "unpaired_electrons_tried_in_either_method": [0, 2], "starts": {"HSE06": 1, "r²SCAN": 17}, "largest_force_ev_per_angstrom": 0.028, "relaxed_positions_of_atoms_that_moved_over_0.15_angstrom": {"Al1": [9.05, 8.3, 4.87], "Al3": [5.51, 12.32, 6.2], "Al4": [3.77, 6.38, 6.31], "Al12": [5.79, 4.68, 7.91], "Al14": [3.09, 0.4, 6.65], "Al16": [3.17, 3.59, 6.23], "Al17": [4.08, 1.57, 4.11], "Al20": [6.21, 3.73, 3.64], "O30": [8.54, 9.66, 3.92], "O32": [4.04, 2.07, 7.0], "O33": [5.69, 3.56, 1.95], "O34": [7.38, 4.61, 6.96], "O38": [1.73, 2.47, 0.88], "O39": [5.96, 9.31, 3.33], "O41": [5.05, 10.54, 10.35], "O42": [2.88, 2.72, 4.61], "O49": [5.57, 2.41, 4.59], "O51": [6.63, 1.45, 7.58], "O54": [9.02, 8.07, 6.58], "O59": [5.56, 6.88, 6.19], "O60": [4.28, 0.31, 5.28], "O65": [3.09, 1.71, 10.01], "O66": [9.34, 2.59, 5.53], "O68": [6.85, 11.32, 5.37], "O69": [7.8, 7.05, 4.38], "O72": [0.8, 3.57, 9.62], "O73": [1.45, 1.02, 7.19], "O74": [7.97, 7.95, 8.85], "O77": [6.27, 6.15, 8.71], "O80": [10.36, 0.01, 5.38], "O83": [3.97, 10.77, 8.09], "O86": [3.3, 1.15, 2.64], "Zr90": [1.74, 2.79, 2.89], "Zr91": [5.58, 7.53, 4.1], "Zr95": [4.36, 8.91, 8.91], "Zr96": [7.46, 6.97, 7.17], "Zr98": [2.3, 4.33, -0.01], "Zr101": [4.75, 1.22, 9.23], "Zr104": [7.73, 2.52, 9.11], "Zr107": [8.68, 0.67, 6.28], "P110": [5.78, 8.66, 6.52]}}, {"charge": "0", "unpaired_electrons": 1, "carriers": "on or beside the defect", "formation_energy_in_r2scan_ev": 6.98, "bonds_of_the_added_P": "Zr at 2.45, Zr at 2.69, Zr at 2.98 Å", "atoms_with_most_spin": [{"atom": "P110", "spin": 0.73}], "other_minima": [{"uncorrected_energy_over_this_in_hse06_ev": 0.11, "unpaired_electrons": 1}], "unpaired_electrons_tried_in_either_method": [1], "starts": {"HSE06": 2, "r²SCAN": 15}, "largest_force_ev_per_angstrom": 0.027, "relaxed_positions_of_atoms_that_moved_over_0.15_angstrom": {"Al3": [5.51, 12.3, 6.22], "Al12": [5.8, 4.64, 7.86], "Al14": [3.05, 0.42, 6.68], "Al17": [4.05, 1.58, 4.15], "Al20": [6.19, 3.7, 3.6], "O30": [8.55, 9.67, 3.94], "O32": [4.0, 2.06, 7.01], "O38": [1.69, 2.46, 0.89], "O39": [5.98, 9.29, 3.39], "O41": [5.04, 10.52, 10.36], "O42": [2.85, 2.73, 4.63], "O46": [4.21, 4.71, 7.22], "O49": [5.53, 2.43, 4.6], "O51": [6.5, 1.33, 7.68], "O54": [8.96, 8.08, 6.56], "O59": [5.68, 6.42, 6.05], "O60": [4.25, 0.32, 5.31], "O65": [3.08, 1.79, 10.06], "O68": [6.88, 11.43, 5.31], "O69": [7.83, 7.06, 4.33], "O73": [1.4, 1.02, 7.18], "O74": [7.93, 8.02, 8.88], "O77": [6.35, 6.11, 8.65], "O79": [8.56, 1.05, 3.19], "O86": [3.29, 1.15, 2.66], "Zr90": [1.74, 2.81, 2.89], "Zr91": [5.6, 7.48, 4.17], "Zr95": [4.37, 8.95, 8.93], "Zr96": [7.22, 7.23, 7.13], "Zr101": [4.74, 1.22, 9.24], "P110": [5.77, 9.15, 6.64]}}, {"charge": "−1", "unpaired_electrons": 0, "lowest_of_the_charges_tried_at_fermi_levels": "above 3.38 eV", "formation_energy_in_r2scan_ev": 9.36, "correction_included_in_hse06_ev": 0.02, "bonds_of_the_added_P": "Al at 2.25, Zr at 2.39, Zr at 2.62, Zr at 2.96 Å", "other_minima": [{"uncorrected_energy_over_this_in_hse06_ev": 0.4, "unpaired_electrons": 0}], "unpaired_electrons_tried_in_either_method": [0], "starts": {"HSE06": 2, "r²SCAN": 10}, "largest_force_ev_per_angstrom": 0.032, "relaxed_positions_of_atoms_that_moved_over_0.15_angstrom": {"Al3": [5.71, 11.28, 6.54], "Al4": [3.9, 6.3, 6.38], "O42": [2.92, 2.69, 4.81], "O46": [4.19, 4.7, 7.27], "O49": [5.7, 2.31, 4.26], "O54": [8.97, 8.1, 6.53], "O59": [5.72, 6.28, 6.07], "O62": [3.39, 7.35, 7.8], "O65": [3.03, 1.88, 10.27], "O68": [7.02, 11.31, 5.32], "O69": [7.82, 7.06, 4.33], "O74": [7.96, 8.04, 8.85], "O77": [6.43, 6.09, 8.62], "O79": [8.58, 1.05, 3.19], "Zr91": [5.59, 7.48, 4.19], "Zr96": [7.22, 7.27, 7.11], "P110": [5.66, 9.05, 6.71]}}]}